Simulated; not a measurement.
{"formula": "CsKMn2Br6", "space_group": "C2/c", "property": "altermagnetism and spin splitting", "method": {"name": "r²SCAN+U+rVV10 (U = 1.7 eV on Mn)", "program": "dft", "known_error": "Its classing of a given order agreed with a second analysis for all 137 antiferromagnets in our tests, so it is as sure as the calculated order and structure."}, "notes": ["These values belong to the calculated collinear order, which may well not be the real one, and another order would have others.", "The remaining notes are on the crystal's structure and ground state.", "In our tests on five chlorides and bromides, the gap in r²SCAN with a U was up to 1.5 eV too narrow.", "r²SCAN+U+rVV10 can choose the wrong magnetic order, or give one to a crystal that really has none."], "caution": "Some of these results are doubtful; see the notes after them.", "structure": {"cell": {"a": 14.931, "b": 13.042, "c": 7.756, "beta": 105.31}, "sites": [["Cs", "4e", 0, 0.1856, 0.25], ["K", "4e", 0, 0.6102, 0.25], ["Mn", "8f", 0.2169, 0.0903, 0.7514], ["Br", "8f", 0.1123, 0.4178, 0.1581], ["Br", "8f", 0.1376, 0.0337, -0.005], ["Br", "8f", 0.1649, 0.2663, 0.6612]], "relaxed_in": "r²SCAN+U+rVV10 (U = 1.7 eV on Mn)", "starting_structure": "a calculated one from the Alexandria database"}, "values": {"is_altermagnet": false, "largest_spin_moment_within_a_sphere_μB": 4.4, "best_other_order_less_best_altermagnet_meV_per_magnetic_atom": -0.1}, "ground_state": {"method": "r²SCAN+U+rVV10", "program": "dft", "energy_above_hull_meV_per_atom": 88, "magnetic_order": "antiferromagnetic"}, "notes_on_the_results": {"notes": ["In the calculated order, spins are opposed in all of the Mn–Mn pairs at 4.54 Å and in all at 5.58 Å. The real crystal's pattern can be another.", "It isn't an altermagnet, since an inversion takes one spin's atoms to the other's, which makes the two spins' bands the same at every k-point. Of the orders that were searched, the best altermagnet lies within 0.5 meV per Mn of it, which is too close to rank. That compares the best order of each sort on the structure and k-points of the search's rougher runs, and so leaves out what each gains by relaxing."]}}